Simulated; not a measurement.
{"material": "amorphous Zn₅₈In₄₂ oxide", "family": "amorphous oxide semiconductors", "design": {"base": "Zn", "second": "In", "second_percent": 42, "third": null, "third_percent": 0, "fourth": null, "fourth_percent": 0}, "nominal_atomic_percent": {"In": 19.0, "O": 54.75, "Zn": 26.24}, "method": "One cell of this glass, which learned potentials quenched from the melt and DFT then relaxed. One cell's values scatter about the glass's. Springs kept the hot anions from pairing. So fast a quench leaves more disorder than a real glass has, and the composition may really crystallise or unmix. VASP then calculated the cells in r²SCAN+rVV10 at one k-point, without spin. A cell counts as relaxed if no force is over 0.15 eV/Å. A learned potential proposes how the ions follow a strain or a field, and directions in which it slides are pinned. That can leave one cell's modulus a fifth too high. The moduli are Voigt's averages, an upper bound. Neighbours are counted within 1.32 times the cation's usual distance to its three nearest anions, and their means are over the cations. The mean bond length averages each kind of bond's median. The formation energy is from the elements' crystals and molecules, whose runs had their own cutoff and k-meshes, with no correction. The electrons' responses are plain r²SCAN's. The spectrum is of independent electrons on a finer mesh, with the empty bands raised by HSE06's shift. Tauc's line is fitted where α is 30,000 to 200,000 per cm, and no gap is given where it ends well below the cells' lowest transitions. The index is at 633 nm, from ε∞ in a finite field, with that spectrum's dispersion.", "check_against_measurements": {"summary": "Against measurements on dense films and bulk glasses of oxides and oxynitrides, this method's mean error, and its root-mean-square error in a change, were: density 1% low and 5% (45 cases); Young's modulus 18% low and 21% (29 cases); index 1% high and 3% (34 cases); dielectric constant κ 3% low and 37% (76 cases); Tauc gap 13% low and 23% (31 cases, and 1 with no value). Over amorphous materials of all sorts, they were 1% high and 2% for 50 bond lengths, and 1% high and 13% for 53 coordination numbers. No formation energy or thermal conductivity was compared.", "properties": {"density": {"bar": "met", "least_change_taken_as_resolved": "12%"}, "Young's modulus": {"bar": "missed, with an error in a change of 21% (23% among films), against a bar of 11% and 64% for predicting no change", "least_change_taken_as_resolved": "26%"}, "refractive index": {"bar": "missed, with an error in a change of 4.1% among films, against a bar of 3.5% and 19% for predicting no change", "least_change_taken_as_resolved": "7%"}, "dielectric constant κ": {"bar": "missed, with an error in a change of 37% (45% among films), against a bar of 15% and 90% for predicting no change", "least_change_taken_as_resolved": "57%"}, "mean bond length": {"bar": "missed, with an error in a change of 2.7% among films, against a bar of 2% and 22% for predicting no change", "least_change_taken_as_resolved": "4%"}, "mean coordination number": {"bar": "missed, with an error in a change of 13% (15% among films), against a bar of 10% and 69% for predicting no change", "least_change_taken_as_resolved": "17%"}}}, "atoms_in_the_cell": {"In": 20, "O": 57, "Zn": 27}, "density_g_per_cm3": 6.476, "youngs_modulus_gpa": 107.364, "mean_coordination": 4.787, "mean_bond_length_angstrom": 2.078, "formation_energy_ev_per_atom": -1.67, "bulk_modulus_gpa": 118.635, "shear_modulus_gpa": 39.789, "failures": [], "structure_from_the_learned_potential": {"cubic_cell_side_angstrom": 10.867, "positions_angstrom": {"In": [[9.538, 0.317, 5.044], [5.715, 6.847, 9.09], [3.629, 9.534, 10.801], [2.651, 1.684, 10.683], [6.265, 9.853, 8.017], [9.121, 10.102, 1.724], [3.306, 2.335, 5.833], [0.539, 7.339, 1.284], [6.98, 8.942, 4.628], [2.125, 5.662, 4.429], [6.404, 1.17, 0.292], [10.235, 8.094, 4.145], [0.771, 2.001, 7.645], [7.974, 5.975, 6.485], [5.667, 2.217, 8.432], [3.319, 5.735, 0.9], [0.99, 3.575, 1.792], [0.421, 9.864, 9.574], [6.104, 8.071, 1.314], [4.072, 3.112, 2.838]], "O": [[9.515, 4.724, 5.504], [0.703, 1.649, 0.86], [2.928, 0.033, 1.426], [10.326, 0.991, 8.931], [10.085, 1.948, 6.247], [4.837, 8.779, 9.229], [10.647, 8.463, 8.1], [3.384, 1.019, 4.157], [8.072, 8.377, 1.373], [8.566, 7.77, 5.594], [2.09, 0.724, 6.642], [4.581, 1.394, 10.037], [3.008, 3.395, 1.029], [5.69, 7.791, 3.381], [5.643, 1.915, 2.175], [9.7, 3.737, 10.431], [0.727, 6.714, 5.51], [4.246, 3.455, 7.416], [7.582, 2.787, 7.54], [10.27, 3.54, 3.076], [1.776, 3.028, 9.2], [3.164, 9.119, 4.662], [1.664, 8.269, 10.492], [7.039, 0.579, 9.165], [0.424, 0.94, 3.85], [4.913, 5.002, 2.133], [0.174, 9.564, 5.416], [8.181, 1.943, 4.29], [6.581, 6.374, 0.04], [7.943, 4.463, 1.981], [9.184, 5.37, 8.1], [2.294, 10.753, 9.478], [3.749, 5.876, 9.629], [4.036, 6.015, 5.204], [9.564, 9.879, 10.578], [9.84, 6.82, 10.719], [2.771, 8.411, 7.456], [7.581, 8.2, 8.615], [1.182, 5.683, 8.361], [7.006, 5.152, 4.798], [10.09, 6.539, 2.824], [6.667, 3.297, 10.191], [8.459, 1.211, 1.166], [2.174, 3.759, 3.623], [4.834, 0.456, 7.148], [1.469, 3.559, 6.206], [8.737, 9.742, 3.754], [5.554, 10.129, 0.959], [5.915, 10.672, 4.019], [8.182, 10.506, 6.665], [5.026, 3.101, 4.791], [5.66, 8.777, 6.261], [6.168, 5.676, 7.491], [2.248, 6.749, 2.654], [0.205, 9.246, 2.263], [4.031, 7.799, 1.13], [1.205, 5.337, 0.596]], "Zn": [[2.995, 4.431, 8.513], [5.642, 5.884, 3.716], [0.514, 4.457, 9.824], [5.31, 4.641, 6.075], [1.145, 0.167, 2.193], [8.468, 3.115, 5.837], [8.465, 8.248, 10.337], [3.587, 8.161, 3.061], [8.199, 3.949, 9.084], [0.161, 5.132, 6.672], [8.99, 5.118, 3.633], [8.95, 8.836, 7.248], [3.199, 10.377, 7.792], [10.32, 6.708, 8.87], [2.413, 7.23, 8.996], [6.312, 1.715, 4.122], [8.584, 1.056, 8.001], [8.605, 2.646, 2.485], [1.788, 10.67, 4.812], [4.532, 10.476, 5.344], [4.595, 0.143, 2.529], [9.867, 1.75, 10.705], [4.011, 7.783, 6.027], [0.369, 2.797, 4.638], [1.078, 8.32, 6.581], [8.979, 5.393, 0.722], [6.338, 4.527, 0.796]]}}, "structure_relaxed_by_dft": {"cubic_cell_side_angstrom": 10.844, "positions_angstrom": {"In": [[9.518, 0.324, 5.029], [5.706, 6.835, 9.073], [3.625, 9.512, 10.781], [2.648, 1.677, 10.657], [6.266, 9.836, 7.995], [9.097, 10.081, 1.721], [3.306, 2.326, 5.821], [0.536, 7.32, 1.282], [6.967, 8.924, 4.618], [2.11, 5.641, 4.422], [6.394, 1.161, 0.289], [10.218, 8.08, 4.136], [0.77, 1.993, 7.627], [7.961, 5.966, 6.477], [5.655, 2.21, 8.41], [3.309, 5.721, 0.894], [0.98, 3.561, 1.78], [0.421, 9.848, 9.556], [6.094, 8.043, 1.318], [4.058, 3.096, 2.834]], "O": [[9.512, 4.719, 5.499], [0.7, 1.635, 0.849], [2.928, 0.033, 1.424], [10.315, 0.976, 8.909], [10.054, 1.939, 6.254], [4.841, 8.772, 9.208], [10.635, 8.456, 8.08], [3.376, 1.029, 4.125], [8.06, 8.348, 1.381], [8.549, 7.751, 5.576], [2.095, 0.719, 6.629], [4.569, 1.368, 10.002], [3.005, 3.384, 1.019], [5.673, 7.771, 3.384], [5.641, 1.918, 2.161], [9.669, 3.729, 10.422], [0.723, 6.72, 5.49], [4.23, 3.442, 7.406], [7.551, 2.796, 7.518], [10.24, 3.534, 3.062], [1.768, 3.019, 9.18], [3.143, 9.101, 4.651], [1.658, 8.256, 10.476], [7.039, 0.575, 9.147], [0.421, 0.942, 3.843], [4.884, 4.988, 2.137], [0.153, 9.557, 5.424], [8.174, 1.937, 4.282], [6.576, 6.35, 0.041], [7.902, 4.457, 1.985], [9.158, 5.364, 8.098], [2.29, 10.732, 9.458], [3.748, 5.872, 9.607], [4.021, 5.99, 5.197], [9.545, 9.854, 10.562], [9.824, 6.808, 10.697], [2.784, 8.397, 7.447], [7.569, 8.169, 8.583], [1.182, 5.671, 8.34], [7.01, 5.132, 4.787], [10.057, 6.525, 2.81], [6.637, 3.282, 10.172], [8.433, 1.202, 1.162], [2.157, 3.741, 3.613], [4.834, 0.475, 7.119], [1.475, 3.553, 6.199], [8.716, 9.725, 3.745], [5.557, 10.098, 0.95], [5.905, 10.647, 4.009], [8.138, 10.484, 6.637], [5.02, 3.095, 4.777], [5.648, 8.763, 6.249], [6.149, 5.675, 7.47], [2.237, 6.724, 2.648], [0.21, 9.221, 2.267], [4.024, 7.778, 1.122], [1.201, 5.321, 0.589]], "Zn": [[2.987, 4.428, 8.498], [5.634, 5.86, 3.714], [0.504, 4.443, 9.797], [5.302, 4.618, 6.072], [1.143, 0.163, 2.191], [8.445, 3.122, 5.824], [8.44, 8.223, 10.313], [3.574, 8.135, 3.053], [8.165, 3.951, 9.074], [0.167, 5.129, 6.665], [8.958, 5.108, 3.628], [8.949, 8.831, 7.221], [3.217, 10.361, 7.786], [10.3, 6.709, 8.852], [2.402, 7.218, 8.977], [6.307, 1.71, 4.112], [8.575, 1.065, 7.972], [8.571, 2.644, 2.469], [1.782, 10.648, 4.798], [4.515, 10.448, 5.33], [4.59, 0.135, 2.526], [9.832, 1.74, 10.677], [4.012, 7.754, 6.016], [0.366, 2.807, 4.624], [1.102, 8.324, 6.56], [8.947, 5.386, 0.723], [6.301, 4.498, 0.806]]}}, "run_times": ["melt and quench on the learned potential PET-MAD-S 1.6 (with VASP's single points, to correct its pressure), 6 runs (97 to 104 atoms): 3,026 to 4,741 s each on 16 vCPUs (AMD EPYC).", "r²SCAN+rVV10 relaxation in VASP, 6 runs (97 to 104 atoms): 746 to 2,180 s each on 16 vCPUs (AMD EPYC, Intel Xeon).", "r²SCAN response to a field in VASP, 4 runs (97 to 104 atoms): 2,205 to 3,987 s each on 16 vCPUs (AMD EPYC, Intel Xeon).", "r²SCAN+rVV10 force constants in VASP, 4 runs (97 to 104 atoms): 1,562 to 2,227 s each on 16 vCPUs (AMD EPYC, Intel Xeon).", "r²SCAN+rVV10 elastic constants in VASP, 6 runs (97 to 104 atoms): 2,144 to 5,526 s each on 16 vCPUs (AMD EPYC, Intel Xeon).", "HSE06 levels in VASP, 4 runs (97 to 104 atoms): 384 to 464 s each on 16 vCPUs (AMD EPYC).", "r²SCAN optical spectrum in VASP, 4 runs (97 to 104 atoms): 1,609 to 2,243 s each on 16 vCPUs (AMD EPYC, Intel Xeon)."]}